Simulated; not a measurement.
{"formula": "CaNiPdAs2", "space_group": "I-4m2", "property": "orbital make-up of the electronic states", "method": {"name": "r²SCAN, with Löwdin's projections of the states", "program": "our DFT code", "known_error": "In our tests on 61 crystals, our DFT code and VASP agreed within 0.05 eV on a centre and 1 point on a share nine times in ten, but another choice of orbitals often changes a share by 10 to 60% of itself, and typically moves a centre by 0.1 eV, or by 0.3 for an early metal's d and 0.7 for a metal's p."}, "notes": ["Our DFT code projects the states on free atoms' orbitals, made orthogonal by Löwdin's method, and our own script averages over energy, so counts and shares are approximate.", "A shell's centre is the mean energy of the middle 80% of its filled states, over all its element's atoms, and its marks are the means around their 10% and 90% points. Its count includes its share of the bonds, so a formally empty shell has one too.", "Energies are from the Fermi level, and states are counted down to −12 eV, or −17 for As 4s and As 4p. A shell may have gaps between its marks, so its centre is a mean and needn't be a level. Weight in a distant band can pull a mark far out, and the centre too.", "Densities of states are of both spins, and are converged to about 5%, except beside narrow peaks and in dips. Those at the Fermi level are averaged over about 0.1 eV, so beside a steep edge they take in its tail.", "The rest of the states lies in shells that aren't named, such as most elements' outer s, or in no orbital, as between the atoms. Most metals' empty p shells aren't projected on, so their neighbours' counts and shares take in part of that weight.", "The empty d shell of Ca is projected on for the shares, and not for the counts.", "The d shell of Ca is wide enough to take in part of the neighbours' states, so its weight at the Fermi level can be too high."], "structure": {"cell": {"a": 4.185, "c": 10.109}, "sites": [["Ca", "2a", 0, 0, 0], ["Ni", "2c", 0, 0.5, 0.25], ["Pd", "2d", 0, 0.5, 0.75], ["As", "4e", 0, 0, 0.3756]], "relaxed_in": "r²SCAN", "starting_structure": "a calculated one from the Open Quantum Materials Database"}, "values": {"filled_shells": {"Ni 3d": {"electrons_per_atom": 9.0, "centre_eV": -1.69, "lower_mark_eV": -3.3, "upper_mark_eV": -0.5}, "Pd 4d": {"electrons_per_atom": 9.3, "centre_eV": -3.81, "lower_mark_eV": -5.6, "upper_mark_eV": -1.7}, "As 4s": {"electrons_per_atom": 1.7, "centre_eV": -11.95, "lower_mark_eV": -13.4, "upper_mark_eV": -6.0}, "As 4p": {"electrons_per_atom": 3.9, "centre_eV": -4.27, "lower_mark_eV": -6.6, "upper_mark_eV": -1.0}}, "states_at_the_fermi_level_per_eV_per_atom": 0.41, "mean_states_per_eV_per_atom_in_ranges_from_the_fermi_level": {"−1.5 to 0 eV": 0.81, "−0.3 to 0 eV": 0.55, "0 to 0.3 eV": 0.39, "0 to 1.5 eV": 0.32}, "shares_at_the_fermi_level_percent": {"Ni 3d": 35, "As 4p": 30, "Pd 4d": 14, "Ca 3d": 11, "As 4s": 3, "the rest": 7}, "states_at_the_fermi_level_per_eV_per_atom_of_its_element": {"Ca 3d": 0.23, "Ni 3d": 0.72, "Pd 4d": 0.28, "As 4s": 0.036, "As 4p": 0.31}}, "ground_state": {"method": "r²SCAN", "program": "our DFT code", "energy_above_hull_meV_per_atom": 54, "magnetic_order": "none"}, "notes_on_the_results": {"notes": ["Within 1.5 eV of the Fermi level the density of states, per eV and atom and averaged over about 0.1 eV, is highest (1.21) at −1.35 eV. It stays above half of that from −1.93 to −1.18 eV, which reaches beyond those 1.5 eV. Within 1.5 eV of the Fermi level it is lowest (0.26) at +0.70 eV."]}, "run_times": {"this_property": ["Our DFT code, r²SCAN single point with density of states, 2 runs (5 atoms, 9×9×9 k-mesh, 17×17×17 k-mesh for the density of states): 49 to 55 s each on 4 vCPUs (AMD EPYC).", "Of these, the runs added for the analysis of the shells (methods run: r²SCAN) used 3.3 vCPU-minutes.", "Of these, the runs added for the analysis of the Fermi level (methods run: r²SCAN) used 3.7 vCPU-minutes.", "A calculation may also rest on runs that weren't added for it."]}}